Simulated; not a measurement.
{"formula": "TlV5S8", "space_group": "Cm", "property": "relaxed structure and formation energy", "method": {"name": "r²SCAN", "program": "our DFT code", "known_error": "On compounds other than oxides and halides in our tests, it missed measured formation enthalpies by 0.06 eV per atom and volumes by 1.6% on average. Its competing phases and elements may have used any of our builds. Put on one zero, their energies agreed within 0.13 meV per atom in nine of ten, but about one magnetic run in fifty ended in another state."}, "notes": ["The values with spin–orbit coupling rest on a further run, with no atom moved and the spins started along c. All the others leave it out. In our tests on six compounds, our DFT code and VASP differed by 0.01 eV per atom on average in the coupling's effect on the formation energy.", "The hull is built from a list of measured and predicted phases of these elements, in the same method. Most of those were relaxed by a learned potential and then loosely by DFT, which in a few left the potential's cell as it was.", "In our tests the cohesive energies of 22 transition metals missed by 0.4 eV per atom on average, and a compound carries its elements' errors in proportion.", "Without spin–orbit coupling, which lowers free atoms of Tl, Pb, Bi and Po, the cohesive energy is too high.", "A label such as V1 counts that element's sites, in the structure's order.", "The formation energy is relative to hcp Tl, bcc V and orthorhombic S₈.", "r²SCAN can choose the wrong magnetic order, or give one to a crystal that really has none."], "caution": "Some of these results are doubtful; see the notes after them.", "structure": {"cell": {"a": 17.69, "b": 3.495, "c": 8.598, "beta": 105.21}, "sites": [["Tl", "2a", 0, 0, 0], ["V", "2a", 0.1534, 0, 0.4715], ["V", "2a", 0.2067, 0, 0.8414], ["V", "2a", 0.4902, 0, 0.4981], ["V", "2a", 0.7841, 0, 0.1401], ["V", "2a", 0.8462, 0, 0.5097], ["S", "2a", 0.0718, 0, 0.6522], ["S", "2a", 0.2595, 0, 0.3322], ["S", "2a", 0.3328, 0, 0.0032], ["S", "2a", 0.4116, 0, 0.6785], ["S", "2a", 0.58, 0, 0.3169], ["S", "2a", 0.6586, 0, 0.9797], ["S", "2a", 0.7372, 0, 0.6525], ["S", "2a", 0.9214, 0, 0.3272]], "relaxed_in": "r²SCAN", "before_relaxation": {"source": "a calculated one from the Materials Project", "space_group": "C2/m", "cell": {"a": 17.979, "b": 3.459, "c": 8.568, "beta": 105.34}, "sites": [["Tl", "2a", 0, 0, 0], ["V", "2d", 0, 0.5, 0.5], ["V", "4i", 0.1542, 0, 0.4771], ["V", "4i", 0.2109, 0, 0.8494], ["S", "4i", 0.0764, 0, 0.6633], ["S", "4i", 0.2618, 0, 0.3423], ["S", "4i", 0.3358, 0, 0.0093], ["S", "4i", 0.4168, 0, 0.6836]]}}, "values": {"formation_energy_eV_per_atom": -1.165, "energy_above_hull_meV_per_atom": 0, "cohesive_energy_eV_per_atom": 4.67, "band_gap_eV": 0.29, "gap_is_direct": false, "least_direct_gap_eV": 0.48, "density_g_per_cm3": 4.63, "volume_Å3_per_atom": 18.32, "magnetic_order": "ferrimagnetic", "kind_of_order_is_decided_in_this_method": true, "net_moment_μB_per_formula_unit": 2.0, "formation_energy_with_spin_orbit_eV_per_atom": -1.153, "band_gap_with_spin_orbit_eV": 0.28, "dimensions_of_bonding": 3, "is_polar": true, "nearest_neighbours_Å": {"V–S": 2.29, "Tl–S": 3.23}, "neighbours": {"Tl": "10 S at 3.23 to 3.54 Å and 2 Tl at 3.49 Å", "V1": "6 S at 2.37 to 2.54 Å and 1 V at 3.07 Å [VS₆ octahedron, angles 84 to 96°]", "V2, V4 and V5": "6 S at 2.29 to 2.55 Å and 3 V at 3.07 to 3.11 Å [VS₆ octahedron, uneven bonds, angles 83 to 98°]", "V3": "6 S at 2.34 to 2.50 Å and 2 V at 3.11 Å [VS₆ octahedron, angles 85 to 96°]", "S1": "4 V (1 at 2.38, 2 at 2.43 and 1 at 2.51 Å) and 1 Tl at 3.54 Å", "S2 and S7": "5 V at 2.48 to 2.55 Å", "S3, S4 and S6": "3 V at 2.29 to 2.39 Å and 2 Tl at 3.30 to 3.44 Å", "S5": "3 V (2 at 2.37 and 1 at 2.50 Å) and 2 Tl at 3.23 Å", "S8": "4 V (1 at 2.31, 2 at 2.40 and 1 at 2.54 Å) and 1 Tl at 3.45 Å"}, "lowest_mixture_of_other_formulas": [{"formula": "V3S4", "space_group": "C2/m", "share_of_atoms": 0.5, "formation_energy_eV_per_atom": -1.304, "structure_is_from": "the Materials Project"}, {"formula": "V5S8", "space_group": "C2/m", "share_of_atoms": 0.309, "formation_energy_eV_per_atom": -1.2, "structure_is_from": "the Materials Project"}, {"formula": "Tl3VS4", "space_group": "I-43m", "share_of_atoms": 0.191, "formation_energy_eV_per_atom": -0.739, "structure_is_from": "the Materials Project"}], "energy_above_that_mixture_meV_per_atom": -1}, "measured": ["Measured at an unlisted temperature, in space group C2: a = 17.465 Å, b = 3.301 Å, c = 8.519 Å and β = 103.94° (Fournès et al., Materials Research Bulletin 12, 1, 1977; COD 1524378). The relaxed volume is 7.6% larger. The relaxed crystal has another symmetry than the measured one: its cell's shape differs by strains of up to 3.3%, and its atoms are displaced by up to 0.17 Å.", "Measured on TlV5S8 (C2): density 4.9 g/cm³ (measured density).", "Measured on TlV5S8 (C2): volume 17.02 Å³/atom (diffraction)."], "notes_on_the_results": {"notes": ["DFT reaches this structure both by itself and after a learned potential has taken the relaxation's first steps. No distortion of lower symmetry was looked for, except any that an order of spins or orbitals brings, so the crystal may be unstable against one.", "The crystal's relaxation began in space group C2/m with 14 atoms in the primitive cell, and didn't keep that symmetry.", "Through its 10 S, Tl shares faces with 2 Tl and 2 V, edges with 6 V, and corners with 14 V. Through their 6 S, V1 and V5 each share a face with 1 V, edges with 1 Tl and 6 V, and corners with 3 Tl and 4 V (V–S–V 127 to 133°). Through their 6 S, V2 and V4 each share faces with 1 Tl and 1 V, edges with 4 V, and corners with 4 Tl and 6 V (V–S–V 127 to 133°). Through its 6 S, V3 shares edges with 4 Tl and 6 V, and corners with 4 V (V–S–V 129 to 133°).", "Another structure of this formula, one from the Materials Project in space group C2, lies 6 meV per atom above the crystal.", "Against the structure on which the magnetic orders were first compared, the lowest one's relaxation shifts atoms by up to 0.13 Å.", "The band gap runs from the top of the valence bands at a point near k = (0.82, 0, 0.22) in the minority spin to the bottom of the conduction bands at a point near k = (0.95, 0.13, −0.02) in the other. At their nearest, the two edges' k-points lie 0.28 Å⁻¹ apart. The least direct gap within one spin lies at the zone-boundary point k = (0, 0, 0.5). Here k is in the reciprocal axes of the conventional cell.", "Spin–orbit coupling changes the gap by at most a third, and on average narrows the direct gaps by under a third of the least one, so the bands are taken not to be inverted by it.", "Calculated moments can open a gap as narrow as this crystal's in one that is really a metal, as r²SCAN's do in TaSe₂, though a real gap may also be wider."]}, "run_times": {"relaxation_and_ground_state": ["The learned potential PET-OMat, first guess at the structure, which DFT may not use (14 atoms): 12 s on 4 vCPUs (AMD EPYC).", "Our DFT code, r²SCAN single point, 2 runs (14 atoms, 60 k-points, spin-polarised): 17 to 21 s each on 4 vCPUs (AMD EPYC).", "Our DFT code, r²SCAN single point, 37 runs: from 8 s (14 atoms, 192 k-points, light settings) to 45 s (28 atoms, 96 k-points, spin-polarised, light settings) on 16 vCPUs (AMD EPYC), summing to 13 min.", "Our DFT code, r²SCAN relaxation, with its SCF unconverged (14 atoms, 192 k-points, spin-polarised): 2.2 min on 16 vCPUs (AMD EPYC).", "Our DFT code, r²SCAN relaxation (14 atoms, 192 k-points, spin-polarised, 14 steps): 25 min on 16 vCPUs (AMD EPYC).", "Our DFT code, r²SCAN relaxation, 15 runs (spin-polarised): from 14 s (14 atoms, 60 k-points, 5 steps) to 2.8 min (28 atoms, 96 k-points, 8 steps) on 16 vCPUs (AMD EPYC), summing to 16 min.", "Our DFT code, r²SCAN single point with band energies, 4 runs (14 atoms, spin-polarised): from 10 s (60 k-points, bands at 18 k-points) to 44 s (192 k-points, bands at 158 k-points) on 16 vCPUs (AMD EPYC), summing to 1.9 min.", "Our DFT code, r²SCAN+SOC single point with band energies, 2 runs (14 atoms, 60 k-points): 35 s (with a search for the band edges over many further k-points) and 40 s (bands at 18 k-points) on 16 vCPUs (AMD EPYC).", "Together these used 16 vCPU-hours."]}}